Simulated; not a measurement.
{"material": "amorphous Nb₂O₅", "defect": "Ta in place of Nb", "method": "These results are calculated by density functional theory, in the hybrid HSE06 unless a key names another functional. The film is modelled by 6 periodic cells, with no surface, which were chosen from 8 for a low energy and a wide gap. First the learned potential PET-MAD-S 1.6 quenched them from the melt at about 60 K/ps, with springs to keep hot anions from pairing. r²SCAN then aged each by keeping whichever of over 100 local disturbances lowered it, and r²SCAN+rVV10 relaxed it to zero stress. Plain r²SCAN then relaxed its atoms once more. Each site is a random Nb atom of a cell. The film only relaxes about the defect, and isn't melted or annealed with it, so an impurity that was there during growth may be bonded otherwise. Our plane-wave PAW DFT code relaxed each charge at fixed volume and spin, first in r²SCAN (500 eV) from distorted starts and from the neighbouring charges' structures, and then in HSE06 (450 eV) from the best of those, at Γ. Spin–orbit coupling and zero-point motion are left out. Charged cells have Kumagai and Oba's correction, and vertical levels that of Gake et al., both in our own code, with the film's dielectric constants from perturbation theory in r²SCAN, at Γ in one to three of its cells.", "known_error": "In our tests, mostly on vacancies, H and main-group guests in oxides and nitrides, a site's thermodynamic level in HSE06 moved by 0.05 eV in VASP at the same structures (root mean square), by 0.2 in a cell four times as large, and by 0.2 with 60% more starts, which moved a mean of six sites by 0.1. Most hardly moved, and a few by 1 eV or more. Those starts moved HSE06's vertical levels by 0.4 eV, and formation energies in both HSE06 and r²SCAN by 0.2, apart from two sites in Si₃N₄. Where we compared them, HSE06's gaps of such cells lay from about 1.5 eV under measured ones (SiO₂ and AlN) to about 1 over (Nb₂O₅), so whether a level near an edge is in a real film's gap isn't settled.", "check_against_measurements": "In HSE06, eleven vertical levels in amorphous oxides were 0.9 eV from measured absorption, photoemission and detrapping energies (root mean square), which misses our bar of 0.6, though an absorption also has the attraction that these leave out. The error in a change was 1.2 eV, against 2.1 for predicting none. HSE06's thermodynamic levels in two silicate glasses failed against redox potentials in melts: under 80% of pairs were in order, and changes were worse than predicting none. A melt compensates each charge and these cells don't, and the errors follow the defect's charge, by about 1 eV for each unit.", "warnings": ["Some of these results are doubtful; see the notes after them."], "definitions": "A level is the Fermi level at which two relaxed charges are equal in energy, whatever barrier lies between them. A vertical level keeps the atoms of its first charge, and has no attraction between electron and hole. Each method's edges are its own highest filled and lowest empty levels of the same cell with nothing added. They can be tail states, and they and the film's own traps can lie on the miscoordinated atoms that a fast quench leaves. U is the level at which a charge gains an electron less that at which it loses one. It is given only at sites where every carrier is on or beside the defect, and the spin on the Ta changes in both steps with no bond between anions made or broken, so its mean needn't be the difference of the mean levels. A carrier counts as spread if under about half of it lies in a sphere of 15 atoms' volume. So small a cell can't hold a shallow, hydrogen-like state. A state with no unpaired electron is spin-restricted. Each method has its own state of each charge, which is the lowest that it found, except that one with a spread carrier has to be 0.7 eV lower to count, and one with a carrier trapped elsewhere 0.5 eV. Charges that weren't tried can be lower, as the film itself can trap further carriers. A bond is any contact within 0.45 Å of the covalent radii's sum that no third atom bridges at over 80°. Formation energies have the Fermi level at the method's own valence edge, and exchange atoms with bcc Ta and bcc Nb. They leave out what the glass itself gained, where undoing the defect shows a gain. If the Ta held all the change, its formal valence would be the charge plus 5. An atom's spin or share is that in its Voronoi cell.", "charges_tried": ["+1", "0", "−1", "−2"], "site": "3 of 6", "place_angstrom": [6.0, 10.78, 8.37], "bonds_of_the_Nb_that_was_there_in_r2scan": "O at 1.82, O at 1.92, O at 1.95, O at 2.05, O at 2.11, O at 2.25 Å", "the_host_cells_atoms_by_number_of_bonds_in_r2scan": {"Nb": {"5": 15, "6": 15}, "O": {"1": 1, "2": 58, "3": 16}}, "structure_before_relaxing_made_from_the_r2scan_host": {"lattice_angstrom": [[11.75, 0.633, -0.668], [0.645, 11.845, -0.125], [-0.666, -0.126, 11.288]], "positions_angstrom": {"Nb1": [1.03, 0.92, 2.02], "Nb2": [6.25, 6.37, 5.54], "Nb3": [9.47, 6.59, 7.51], "Nb4": [0.09, 5.66, 10.86], "Nb5": [8.67, 11.7, 2.58], "Nb6": [3.38, 1.25, 7.48], "Nb7": [7.67, 9.99, 5.07], "Nb8": [1.45, 8.86, 9.73], "Nb9": [4.15, 7.57, 7.63], "Nb10": [0.58, 3.43, 3.97], "Nb11": [4.41, 10.89, 3.3], "Nb12": [10.33, 3.9, 0.17], "Nb13": [7.87, 1.0, 9.8], "Nb14": [3.02, 8.23, 1.45], "Nb15": [5.35, 5.57, 0.38], "Nb16": [8.55, 8.78, 1.17], "Nb17": [7.04, 7.08, 9.2], "Nb18": [11.42, 10.81, 0.43], "Nb19": [7.35, 1.25, 6.17], "Nb20": [3.65, 2.7, 1.83], "Nb21": [4.13, 3.24, 5.2], "Nb22": [2.99, 4.23, 8.83], "Nb23": [11.64, 7.61, 2.38], "Nb24": [9.48, 4.25, 5.51], "Nb25": [8.15, 5.89, 2.36], "Nb26": [5.71, 0.15, 0.56], "Nb27": [2.42, 10.56, 6.39], "Nb28": [11.21, 9.23, 5.81], "Nb29": [0.96, 0.78, 9.57], "O30": [3.59, 1.39, 5.61], "O31": [8.13, 5.75, 6.13], "O32": [9.82, 11.8, 10.52], "O33": [11.18, 2.21, 0.68], "O34": [1.4, 8.02, 2.43], "O35": [2.39, 2.18, 9.06], "O36": [2.99, 0.69, 2.69], "O37": [10.12, 4.75, 7.2], "O38": [0.55, 10.19, 6.32], "O39": [8.37, 9.8, 3.23], "O40": [4.38, 6.92, 1.26], "O41": [5.96, 10.76, 4.26], "O42": [0.61, 1.54, 3.81], "O43": [8.98, 5.08, 0.81], "O44": [5.41, 10.92, 1.61], "O45": [3.13, 9.54, 0.25], "O46": [1.53, 0.48, 7.44], "O47": [7.92, 1.45, 7.94], "O48": [4.5, 1.59, 0.55], "O49": [10.93, 4.51, 10.37], "O50": [11.27, 4.06, 4.86], "O51": [7.1, 8.36, 5.47], "O52": [9.52, 9.92, 5.86], "O53": [7.16, 11.25, 6.5], "O54": [5.01, 0.95, 8.31], "O55": [6.58, 4.9, 1.52], "O56": [6.75, 6.25, 3.79], "O57": [10.7, 7.01, 9.0], "O58": [3.63, 3.28, 7.21], "O59": [3.09, 8.11, 9.21], "O60": [2.89, 8.8, 6.75], "O61": [5.62, 6.55, 10.44], "O62": [-0.64, 1.27, 9.3], "O63": [8.01, 10.63, 0.9], "O64": [1.81, 2.95, 2.11], "O65": [8.24, 7.96, 7.9], "O66": [11.47, 8.71, 4.04], "O67": [10.56, 7.38, 6.26], "O68": [1.22, 10.91, 1.94], "O69": [9.6, 7.29, 2.31], "O70": [5.97, 2.27, 5.8], "O71": [6.38, 1.14, 10.79], "O72": [8.73, 2.6, 5.62], "O73": [1.8, 1.0, 0.18], "O74": [5.57, 8.88, 8.31], "O75": [5.22, 10.97, 10.11], "O76": [4.25, 11.04, 7.22], "O77": [11.06, 4.28, 2.01], "O78": [1.36, 7.1, 11.11], "O79": [8.55, 2.7, 10.36], "O80": [10.53, 9.32, 1.21], "O81": [6.77, 1.03, 2.1], "O82": [4.68, 2.9, 3.36], "O83": [1.67, 10.66, 9.24], "O84": [4.66, 7.4, 5.75], "O85": [0.39, 8.4, 8.26], "O86": [2.94, 10.87, 4.67], "O87": [5.23, 4.76, 5.5], "O88": [3.89, 9.15, 2.89], "O89": [11.77, 6.78, 0.6], "O90": [7.25, 7.58, 1.66], "O91": [7.82, 8.21, 10.68], "O92": [10.33, 11.96, 1.94], "O93": [0.59, 5.56, 3.88], "O94": [3.26, 5.87, 7.88], "O95": [4.34, 4.32, 10.01], "O96": [5.9, 6.48, 7.7], "O97": [8.22, 5.74, 9.12], "O98": [8.58, 12.06, 4.48], "O99": [3.9, 4.32, 1.0], "O100": [2.45, 3.8, 4.68], "O101": [8.96, 4.92, 3.73], "O102": [1.45, 4.71, 9.76], "O103": [7.69, 11.03, 9.02], "O104": [-0.15, 9.23, 11.01], "Ta105": [6.0, 10.78, 8.37]}}, "gap_in_hse06_ev": 4.45, "gap_in_r2scan_ev": 3.34, "levels": [{"charges": "+1/0", "above_valence_edge_in_hse06_ev": 1.26, "below_conduction_edge_in_hse06_ev": 3.19, "above_valence_edge_in_r2scan_ev": 0.5, "notes_on_hse06": ["Here the spin changes on the atoms beside the Ta, and hardly on the Ta itself."]}, {"charges": "0/−1", "above_valence_edge_in_hse06_ev": 4.11, "below_conduction_edge_in_hse06_ev": 0.33, "above_valence_edge_in_r2scan_ev": 3.28, "notes_on_hse06": ["Here a carrier lies mainly on the film's atoms beyond the defect's first neighbours at charge −1, in a trap that the film has anyway or that the defect made."]}, {"charges": "−1/−2", "above_valence_edge_in_hse06_ev": 4.25, "below_conduction_edge_in_hse06_ev": 0.2, "above_valence_edge_in_r2scan_ev": 3.39, "notes_on_hse06": ["Here a carrier lies mainly on the film's atoms beyond the defect's first neighbours at charge −1 and −2, in a trap that the film has anyway or that the defect made."]}], "vertical_levels": [{"from_charge": "+1", "to_charge": "0", "above_valence_edge_in_hse06_ev": 3.01, "below_conduction_edge_in_hse06_ev": 1.44}], "states_in_hse06": [{"charge": "+1", "unpaired_electrons": 1, "carriers": "on or beside the defect", "lowest_of_the_charges_tried_at_fermi_levels": "below 1.26 eV", "formation_energy_in_r2scan_ev": -1.15, "correction_included_in_hse06_ev": 0.05, "bonds_of_the_added_Ta": "O at 1.90, O at 1.92, O at 1.98, O at 2.01, O at 2.02, O at 2.08 Å", "atoms_with_most_spin": [{"atom": "O103", "spin": 0.88, "from_the_added_atom_angstrom": 2.0, "bonds": "Ta at 2.02, Nb at 2.28 Å"}], "other_minima": [{"uncorrected_energy_over_this_in_hse06_ev": 0.69, "unpaired_electrons": 1}], "unpaired_electrons_tried_in_either_method": [1], "starts": {"HSE06": 3, "r²SCAN": 8}, "largest_force_ev_per_angstrom": 0.026, "relaxed_positions_of_atoms_that_moved_over_0.15_angstrom": {"Nb13": [7.98, 1.13, 9.82], "O54": [4.86, 0.94, 8.37], "O74": [5.45, 8.95, 8.15], "O75": [5.47, 10.85, 10.08], "O99": [4.05, 4.17, 1.01], "Ta105": [5.87, 10.81, 8.21]}}, {"charge": "0", "unpaired_electrons": 0, "lowest_of_the_charges_tried_at_fermi_levels": "above 1.26 eV and below 4.11 eV", "formation_energy_in_r2scan_ev": -0.65, "bonds_of_the_added_Ta": "O at 1.86, O at 1.92, O at 1.94, O at 2.03, O at 2.06, O at 2.20 Å", "unpaired_electrons_tried_in_either_method": [0], "starts": {"HSE06": 1, "r²SCAN": 7}, "largest_force_ev_per_angstrom": 0.039}, {"charge": "−1", "unpaired_electrons": 1, "carriers": "some trapped elsewhere in the film", "lowest_of_the_charges_tried_at_fermi_levels": "above 4.11 eV and below 4.25 eV", "formation_energy_in_r2scan_ev": 2.63, "correction_included_in_hse06_ev": 0.03, "bonds_of_the_added_Ta": "O at 1.87, O at 1.92, O at 1.94, O at 2.03, O at 2.06, O at 2.15 Å", "atoms_with_most_spin": [{"atom": "Nb7", "spin": 0.67, "from_the_added_atom_angstrom": 3.7, "bonds": "O at 1.78, O at 2.05, O at 2.06, O at 2.09, O at 2.10, O at 2.34 Å"}], "unpaired_electrons_tried_in_either_method": [1], "starts": {"HSE06": 2, "r²SCAN": 7}, "largest_force_ev_per_angstrom": 0.012}, {"charge": "−2", "unpaired_electrons": 2, "carriers": "some trapped elsewhere in the film", "lowest_of_the_charges_tried_at_fermi_levels": "above 4.25 eV", "formation_energy_in_r2scan_ev": 6.02, "correction_included_in_hse06_ev": 0.1, "bonds_of_the_added_Ta": "O at 1.86, O at 1.92, O at 1.95, O at 2.02, O at 2.07, O at 2.15 Å", "atoms_with_most_spin": [{"atom": "Nb7", "spin": 0.67, "from_the_added_atom_angstrom": 3.7, "bonds": "O at 1.77, O at 2.05, O at 2.05, O at 2.09, O at 2.11, O at 2.33 Å"}, {"atom": "Nb21", "spin": 0.58, "from_the_added_atom_angstrom": 5.5, "bonds": "O at 1.91, O at 1.94, O at 1.99, O at 1.99, O at 2.10, O at 2.16 Å"}], "other_minima": [{"uncorrected_energy_over_this_in_hse06_ev": 0.41, "unpaired_electrons": 0}], "unpaired_electrons_tried_in_either_method": [0, 2], "starts": {"HSE06": 4, "r²SCAN": 11}, "largest_force_ev_per_angstrom": 0.027}], "notes_on_the_results": {"warnings": ["A later check found that this learned potential's quench tends to leave Nb₂O₅ too open. We haven't tested how that affects the defects."]}}